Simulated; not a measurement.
{"formula": "Rb2NpO4", "space_group": "I4/mmm", "property": "magnetic ordering temperature, exchange couplings and magnons", "method": {"name": "r²SCAN+U (U = 1 eV on Np) fit to collinear orders' energies, with a classical Monte Carlo", "program": "The DFT code and UppASD 6.0.2", "known_error": "Our tests had too few crystals with such spins to give its error."}, "notes": ["The couplings are from the energies of collinear orders, with the relaxed crystal held. 14 runs were made, in cells of up to 28 atoms. The k-meshes have 16 to 36 points.", "The Curie–Weiss temperature is much rougher than an ordering temperature, and can have the wrong sign where couplings compete.", "With the same couplings, quantum spins S would have mean-field and Curie–Weiss temperatures (S + 1)/S times as large as these classical ones.", "With a U the couplings and magnons may still be too strong. Classical spins order too low, which can hide that in the temperature.", "The remaining notes are on the crystal's structure and ground state.", "The ground state's moments on neptunium are the spins alone, without the orbital moments that spin–orbit coupling brings. The real moments on neptunium, and their order, may be quite different, or they may vanish.", "With spin–orbit coupling a gap in r²SCAN+U is usually too narrow, so it needn't be nearer the real one than the gap without.", "r²SCAN+U can choose the wrong magnetic order, or give one to a crystal that really has none."], "caution": "Some of these results are doubtful; see the notes after them.", "values": {"neel_temperature_K": null}, "structure": {"cell": {"a": 4.339, "c": 13.855}, "sites": [["Rb", "4e", 0, 0, 0.3479], ["Np", "2a", 0, 0, 0], ["O", "4c", 0, 0.5, 0], ["O", "4e", 0, 0, 0.1374]], "relaxed_in": "r²SCAN+U (U = 1 eV on Np)", "starting_structure": "a calculated one from the Materials Project"}, "ground_state": {"method": "r²SCAN+U", "program": "dft", "energy_above_hull_meV_per_atom": 0, "magnetic_order": "antiferromagnetic"}, "notes_on_the_results": {"notes": ["Because of the f moments of Np, none of the figures below is given as a value.", "They are fitted to E = −Σ J e·e over pairs of unit vectors, so a positive J favours parallel spins. There are 4 couplings, out to 8.7 Å, which take in those of longer bonds. Of the couplings, 1 is too small to tell from none, and taken as none. The fit misses the energies by 0.01 meV per spin, where those energies span 14 meV per spin. The spins are Np 1.0 μB, by the orders' net moments. Spin–orbit coupling is left out, and the functional describes the f moments of Np badly, so what follows may be far from the truth.", "The chief couplings in meV, each with the first atom's number of such neighbours and how their spins lie: Np–Np −3.58 (4 at 4.34 Å, opposed), +0.01 (4 at 6.14 Å, parallel), −0.01 (4 at 8.68 Å, parallel).", "All of one atom's couplings add up to: Np +14.3 meV. In such a sum each counts as positive where it favours this order. In the model, parallel spins lie 14 meV per spin above this order, with the structure held.", "In the model this order is stable against every small turn, so no spiral, canting or other order lies lower.", "In a classical Monte Carlo (UppASD) it orders at 23 K, against 55 K in mean field. In one direction its order has next to no stiffness, since its layers or chains are hardly coupled or since couplings cancel, and a lone layer or chain of such spins never quite orders. So the Monte Carlo's figure is only an estimate: the temperature at which the order spreads across the finite sample that was simulated, or across one of its layers. Whether and where the real crystal orders would depend on its anisotropy and on quantum fluctuations, which are left out. The Curie–Weiss temperature is −55 K for these classical spins.", "Magnons, by UppASD's linear spin-wave theory without anisotropy: their band is 29 meV wide, and long waves travel at 13 km/s in the fastest direction. The long waves' speed in the slowest direction couldn't be settled."]}, "run_times": {"this_property": ["r²SCAN+U single point, 10 runs (spin-polarised): from 32 s (14 atoms, 32 k-points) to 1.7 min (28 atoms, 24 k-points) on 4 vCPUs (Intel Xeon), summing to 10 min.", "r²SCAN+U single point, 4 runs (28 atoms, spin-polarised): from 11 s to 34 s (both of those: 24 k-points) on 16 vCPUs, summing to 89 s.", "UppASD, classical Heisenberg Monte Carlo temperature scan with the model's ground state and spin waves (2 spins and 12 couplings per cell, supercells of some thousands of spins): 46 s on 16 vCPUs (AMD EPYC).", "Together these used 77 vCPU-minutes."]}}